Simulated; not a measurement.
{"formula": "Sc2IrGa3", "space_group": "Fmmm", "property": "Bader charges", "method": {"name": "r²SCAN, with Bader's analysis of the density", "program": "our DFT code", "known_error": "In our tests on over 100 crystals, our DFT code's and VASP's mean charges of an element differed by 0.01 e in the median, and by about 0.3 e at most, in perchlorates, where our DFT code's match a calculation with all the electrons."}, "notes": ["Sites are numbered by element in the order of the structure's list, and are given only where an element's atoms differ by 0.05 e or more.", "A Bader charge is not an oxidation state: in a salt it's usually smaller, and in an alloy it also counts how the atoms share the space.", "Our own script averages the atoms' charges, and gives any maximum of the density on a bond between two like atoms of a non-metal or metalloid to those atoms.", "Electrons between the atoms, as in an electride, count as an atom's unless the density has a maximum there.", "The values leave out spin–orbit coupling."], "structure": {"cell": {"a": 6.353, "b": 8.686, "c": 14.927}, "sites": [["Sc", "8f", 0.25, 0.25, 0.25], ["Sc", "8g", 0.2418, 0, 0], ["Ir", "8i", 0, 0, 0.162], ["Ga", "8i", 0, 0, 0.3305], ["Ga", "16m", 0, 0.2494, 0.4166]], "relaxed_in": "r²SCAN", "starting_structure": "a calculated one from the Alexandria database"}, "values": {"mean_charges_e": {"Sc": 1.57, "Ir": -1.82, "Ga": -0.44}, "charges_of_unlike_sites_e": {"Sc1": 1.59, "Sc2": 1.54, "Ga1": -0.33, "Ga2": -0.49}, "mean_basin_volumes_Å3": {"Sc": 11.0, "Ir": 26.0, "Ga": 18.3}}, "ground_state": {"method": "r²SCAN", "program": "our DFT code", "energy_above_hull_meV_per_atom": 71, "magnetic_order": "none"}, "notes_on_the_results": {"notes": ["The remaining notes are on the crystal's structure and ground state.", "Another structure of this formula, one from OQMD in space group P6_3/mmc, lies 46 meV per atom below the crystal."]}, "run_times": {"this_property": ["Our DFT code, r²SCAN single point with Bader charges (12 atoms, 504 k-points): 15 s on 16 vCPUs (Intel Xeon)."]}}